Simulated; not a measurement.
{"formula": "PbCrO4", "space_group": "P2_1/c", "property": "relaxed structure and ground state", "method": {"name": "MS2", "program": "VASP 6.6.1", "in_general": "The crystal is relaxed with density functional theory in VASP, a plane-wave PAW code, using MS2, a meta-GGA functional, with spin. DFT starts from a learned potential's guess (PET-MAD or PET-OMat) where that lies near the starting structure, and from the starting structure too where the guess goes far. A few collinear magnetic orders are tried wherever a moment survives, and the relaxation keeps the starting symmetry unless such an order lowers it. All this is at 0 K, for perfectly ordered crystals, without zero-point energy, spin–orbit coupling, a Hubbard U or long-range dispersion forces. VASP gives the energies, forces and stresses, and our own optimiser moves the atoms and the cell, with the stress corrected for the finite cutoff. In our tests, runs on one structure settled in states up to 0.17 eV per atom apart, and volumes were up to 8% too small.", "caveats": ["Spin–orbit coupling, which is left out, may narrow this gap. In our tests on 186 insulators with lead, pooled over methods from PBE and r²SCAN to hybrids and G₀W₀, it took 0.3 eV off the gap in the median, and up to 1.4."]}, "values": {"volume_Å3_per_atom": 14.6, "density_g_per_cm3": 6.13, "formation_energy_eV_per_atom": -1.618, "band_gap_eV": 1.95, "least_direct_gap_eV": 2.03, "magnetic_order": "none"}, "structure": {"cell": {"a": 6.765, "b": 7.434, "c": 8.704, "beta": 126.84}, "sites": [["Pb", "4e", 0.1823, 0.1408, 0.2821], ["Cr", "4e", 0.3187, 0.6654, 0.2009], ["O", "4e", 0.1408, 0.6548, 0.6253], ["O", "4e", 0.1909, 0.5096, 0.2492], ["O", "4e", 0.3469, 0.599, 0.0329], ["O", "4e", 0.3995, 0.2122, 0.1131]], "relaxed_in": "MS2", "starting_structure": "a measured one from the Crystallography Open Database", "before_relaxation": {"space_group": "P2_1/c", "cell": {"a": 6.799, "b": 7.438, "c": 8.727, "beta": 127.11}, "sites": [["Pb", "4e", 0.1756, 0.1455, 0.2787], ["Cr", "4e", 0.3192, 0.6636, 0.2011], ["O", "4e", 0.1355, 0.6575, 0.6245], ["O", "4e", 0.1964, 0.5042, 0.2538], ["O", "4e", 0.3437, 0.5999, 0.0295], ["O", "4e", 0.396, 0.2141, 0.1141]]}}, "measured": ["Measured at an unlisted temperature: a = 6.799 Å, b = 7.438 Å, c = 8.727 Å and β = 127.11° (Effenberger and Pertlik, Zeitschrift für Kristallographie, 1986; COD 9015975). The relaxed volume is 0.5% smaller. In the measured cell, the relaxed fractional coordinates put every atom within 0.06 Å of its measured place."], "notes_on_the_results": {"notes": ["Relaxed PbCrO₄: space group P2_1/c, 24 atoms in the primitive cell, 14.60 Å³ per atom, 6.13 g/cm³", "Neighbours: Pb has 8 O at 2.50 to 2.84 Å [1 more O at 3.14 Å]. Cr has 4 O (2 at 1.64, 1 at 1.65 and 1 at 1.66 Å) [CrO₄ tetrahedron, angles 105 to 112°]. O1 has 1 Cr at 1.65 Å and 2 Pb at 2.51 and 2.84 Å. O2 has 1 Cr at 1.64 Å and 2 Pb at 2.56 and 2.76 Å. O3 has 1 Cr at 1.66 Å and 2 Pb at 2.50 and 2.59 Å. O4 has 1 Cr at 1.64 Å and 2 Pb at 2.56 and 2.68 Å. The shortest Pb–Cr distance is 3.29 Å.", "Formation energy: −1.618 eV per atom, from fcc Pb (space group Fm-3m), antiferromagnetic bcc Cr (space group Im-3m) and O₂ molecules.", "Magnetism: no moments survive from a start with parallel spins.", "Band gap (MS2): 1.95 eV, indirect, from a point near k = (0.45, 0, −0.28) to the zone-boundary point k = (0.5, 0, 0). At their nearest, the two edges' k-points lie 0.29 Å⁻¹ apart. The least direct gap is 2.03 eV, at a point near k = (0.48, 0.02, −0.17). Spin–orbit coupling, which is left out, may narrow this gap. In our tests on 186 insulators with lead, pooled over methods from PBE and r²SCAN to hybrids and G₀W₀, it took 0.3 eV off the gap in the median, and up to 1.4. Here k is in the reciprocal axes of the conventional cell."]}, "run_times": {"this_calculation": ["The learned potential PET-OMat, first guess at the structure, which DFT may not use (24 atoms): 9 s on 4 vCPUs (AMD EPYC).", "VASP, MS2 single point, 2 runs (24 atoms): 7.3 min (16 k-points, spin-polarised, light settings) and 12 min (60 k-points) on 16 vCPUs (AMD EPYC).", "The learned potential PET-OMat, finite-difference Hessian to precondition DFT's relaxation (24 atoms): 11 s on 4 vCPUs (Intel Xeon).", "VASP, MS2 relaxation (24 atoms, 16 k-points, 6 steps): 19 min on 16 vCPUs (Intel Xeon).", "VASP, MS2 single point with band energies (24 atoms, 36 k-points, bands at 163 k-points): 43 min on 16 vCPUs (AMD EPYC).", "Together these used 22 vCPU-hours."]}}